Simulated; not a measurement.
{"formula": "Nb6MoIr", "space_group": "Amm2", "property": "electric field gradients and quadrupole couplings", "method": {"name": "r²SCAN", "program": "dft", "known_error": "These runs use's own PAW data, which differ from the ground state's."}, "notes": ["The gradients are for atoms at rest. Vzz is the tensor's principal value of largest size. A coupling is the size of eQVzz/h, for the isotope's tabulated quadrupole moment Q (Stone, IAEA, INDC(NDS)-0833, 2021). A site's number counts its element's sites in the structure's order.", "Spin–orbit coupling is left out, which can move the gradients at and beside Ir. In our tests it moved some heavy elements' by next to nothing, and Bi's in Bi₂Se₃ by over half."], "caution": "Some of these results are doubtful; see the notes after them.", "structure": {"cell": {"a": 4.566, "b": 6.483, "c": 9.205}, "sites": [["Nb", "2a", 0, 0, 0], ["Nb", "2b", 0.5, 0, 0.2493], ["Nb", "4d", 0, 0.2497, 0.2501], ["Nb", "4e", 0.5, 0.2468, 0.4998], ["Mo", "2a", 0, 0, 0.5], ["Ir", "2b", 0.5, 0, 0.7504]], "relaxed_in": "r²SCAN", "starting_structure": "a calculated one from the Alexandria database"}, "values": {"sites": {"Nb1": {"Vzz_1e21_V_per_m2": -3.19, "asymmetry": 0.54, "isotope": "93Nb", "quadrupole_coupling_size_MHz": 24.7, "highest_NQR_line_MHz": 4.01}, "Nb2": {"Vzz_1e21_V_per_m2": 7.35, "asymmetry": 0.25, "isotope": "93Nb", "quadrupole_coupling_size_MHz": 56.9, "highest_NQR_line_MHz": 9.43}, "Nb3": {"Vzz_1e21_V_per_m2": 2.16, "asymmetry": 0.19, "isotope": "93Nb", "quadrupole_coupling_size_MHz": 16.7, "highest_NQR_line_MHz": 2.77}, "Nb4": {"Vzz_1e21_V_per_m2": -2.11, "asymmetry": 0.2, "isotope": "93Nb", "quadrupole_coupling_size_MHz": 16.3, "highest_NQR_line_MHz": 2.71}, "Mo": {"Vzz_1e21_V_per_m2": -4.95, "asymmetry": 0.1, "isotope": "95Mo", "quadrupole_coupling_size_MHz": 2.63, "highest_NQR_line_MHz": 0.788}, "Ir": {"Vzz_1e21_V_per_m2": 3.81, "asymmetry": 0.65, "Vzz_axis": "along a", "isotope": "191Ir", "quadrupole_coupling_size_MHz": 75.1, "highest_NQR_line_MHz": 40.1}}}, "ground_state": {"method": "r²SCAN", "program": "dft", "energy_above_hull_meV_per_atom": 25, "magnetic_order": "none"}, "notes_on_the_results": {"notes": ["At Ir, a coarser mesh of k-points changes the gradient by 10%.", "By Löwdin's projections in the DFT code, Ir's d orbitals hold 7.80 electrons, and dxy + dx²−y² − (dxz + dyz)/2 − dz² is +0.01, with z along the axis of Vzz. These counts move charge from anions to cations, so they compare only between sites with like neighbours, and to about 0.03 electron. A positive imbalance makes Vzz more positive, but uneven p orbitals, which aren't counted, often outweigh it.", "The gradient at Ir is less sure than the known error says.", "At Nb1, Nb2, Nb3, Nb4 and Mo, a coarser mesh of k-points may change the gradient by up to a quarter, or by 0.04 × 10²¹ V/m² where it is small."]}, "run_times": {"this_property": ["r²SCAN single point with electric field gradients (8 atoms, 2,808 k-points): 2.6 min on 4 vCPUs (Intel Xeon).", "r²SCAN single point with electric field gradients on a coarser k-mesh as a check (8 atoms, 1,408 k-points): 1.8 min on 4 vCPUs (Intel Xeon).", "r²SCAN single point (8 atoms, 672 k-points): 42 s on 4 vCPUs (AMD EPYC).", "Together these used 20 vCPU-minutes."]}}